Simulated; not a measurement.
{"formula": "VRuGe", "space_group": "P-3m1", "property": "orbital make-up of the electronic states", "method": {"name": "r²SCAN, with Löwdin's projections of the states", "program": "our DFT code", "known_error": "In our tests on 61 crystals, our DFT code and VASP agreed within 0.05 eV on a centre and 1 point on a share nine times in ten, but another choice of orbitals often changes a share by 10 to 60% of itself, and typically moves a centre by 0.1 eV, or by 0.3 for an early metal's d and 0.7 for a metal's p."}, "notes": ["Our DFT code projects the states on free atoms' orbitals, made orthogonal by Löwdin's method, and our own script averages over energy, so counts and shares are approximate.", "A shell's centre is the mean energy of the middle 80% of its filled states, over all its element's atoms, and its marks are the means around their 10% and 90% points. Its count includes its share of the bonds, so a formally empty shell has one too.", "Energies are from the Fermi level, and states are counted down to −12 eV, or −17 for V 3d, Ge 4s and Ge 4p. A shell may have gaps between its marks, so its centre is a mean and needn't be a level. Weight in a distant band can pull a mark far out, and the centre too.", "Densities of states are of both spins, and are converged to about 5%, except beside narrow peaks and in dips. Those at the Fermi level are averaged over about 0.1 eV, so beside a steep edge they take in its tail.", "The rest of the states lies in shells that aren't named, such as most elements' outer s, or in no orbital, as between the atoms. Most metals' empty p shells aren't projected on, so their neighbours' counts and shares take in part of that weight.", "The remaining notes are on the crystal's structure and ground state.", "r²SCAN can give a metal moments that are too large, or that the real one lacks, and can choose the wrong order.", "r²SCAN's large moments on V made several metals' volumes over 5% too large in our tests."], "structure": {"cell": {"a": 4.286, "c": 5.147}, "sites": [["V", "1a", 0, 0, 0], ["V", "1b", 0, 0, 0.5], ["Ru", "2d", "1/3", "2/3", 0.1902], ["Ge", "2d", "1/3", "2/3", 0.6943]], "relaxed_in": "r²SCAN", "starting_structure": "a calculated one from the Alexandria database"}, "values": {"filled_shells": {"V 3d": {"electrons_per_atom": 3.9, "centre_eV": -2.12, "lower_mark_eV": -4.9, "upper_mark_eV": -0.4}, "Ru 4d": {"electrons_per_atom": 7.5, "centre_eV": -3.04, "lower_mark_eV": -5.6, "upper_mark_eV": -1.0}, "Ge 4s": {"electrons_per_atom": 1.3, "centre_eV": -10.18, "lower_mark_eV": -11.5, "upper_mark_eV": -6.4}, "Ge 4p": {"electrons_per_atom": 2.9, "centre_eV": -4.57, "lower_mark_eV": -6.8, "upper_mark_eV": -1.8}}, "states_at_the_fermi_level_per_eV_per_atom": 0.64, "mean_states_per_eV_per_atom_in_ranges_from_the_fermi_level": {"−1.5 to 0 eV": 0.71, "−0.3 to 0 eV": 0.65, "0 to 0.3 eV": 0.6, "0 to 1.5 eV": 0.86}, "shares_at_the_fermi_level_percent": {"V 3d": 52, "Ru 4d": 36, "Ge 4p": 6, "Ge 4s": 1, "the rest": 5}, "states_at_the_fermi_level_per_eV_per_atom_of_its_element": {"V 3d": 0.99, "Ru 4d": 0.69, "Ge 4s": 0.026, "Ge 4p": 0.11}}, "ground_state": {"method": "r²SCAN", "program": "our DFT code", "energy_above_hull_meV_per_atom": 72, "magnetic_order": "ferrimagnetic"}, "notes_on_the_results": {"notes": ["Within 1.5 eV of the Fermi level the density of states, per eV and atom and averaged over about 0.1 eV, is highest (1.33) at +1.15 eV. Within 1.5 eV of the Fermi level it is lowest (0.53) at −0.50 eV.", "The remaining notes are on the crystal's structure and ground state.", "The crystal's relaxation began in space group C2/m with 6 atoms in the primitive cell, and ended within 0.03 Å of the higher symmetry of space group P-3m1."]}, "run_times": {"this_property": ["Our DFT code, r²SCAN single point with density of states (6 atoms, 700 k-points, 4,212-point k-mesh for the density of states, spin-polarised): 2.1 min on 16 vCPUs (Intel Xeon)."]}}